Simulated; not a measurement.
{"formula": "KNa2GaO3", "space_group": "Pnma", "property": "electronic permittivity and Born charges", "method": {"name": "HSE06 perturbation theory, with the ions held, on the structure from r²SCAN", "program": "dft", "known_error": "In our tests of HSE06 on 19 crystals without moments, the electronic permittivity was typically 2% from the measured one, and at worst 35% too low."}, "notes": ["The indices and the reflectance, at normal incidence, hold well below the gap and above the vibrations, and the polarisability is by Clausius and Mossotti's relation. A single permittivity is a mean over directions, and the single index and the reflectance follow from the mean electronic permittivity. The principal indices are listed lowest first, and the birefringence is their spread.", "Tensors have x along a and y in the plane of a and b, and a Born tensor is that of the atom at its site's listed position, with a row for each direction of the field. An element's sites are numbered in the structure's order.", "The structure's stability wasn't tested in HSE06.", "The remaining notes are on the crystal's structure and ground state.", "The gap in r²SCAN is typically 20 to 30% too narrow, by our tests."], "structure": {"cell": {"a": 6.486, "b": 6.131, "c": 10.15}, "sites": [["K", "4c", 0.1592, 0.25, 0.4653], ["Na", "8d", 0.0108, 0.0095, 0.769], ["Ga", "4c", 0.169, 0.25, 0.0103], ["O", "4a", 0, 0, 0], ["O", "4c", 0.2799, 0.25, 0.1753], ["O", "4c", 0.3289, 0.25, 0.8623]], "relaxed_in": "r²SCAN", "starting_structure": "a calculated one from the Materials Project"}, "values": {"electronic_permittivity": 2.69, "refractive_index": 1.64, "principal_refractive_indices": [1.632, 1.637, 1.649], "birefringence": 0.016, "reflectance_below_the_gap": 0.059, "electronic_polarisability_Å3_per_formula_unit": 8.67, "electronic_permittivity_tensor": [[2.66, 0, 0], [0, 2.72, 0], [0, 0, 2.68]], "born_charges_e": [{"site": "K", "mean": 1.13, "tensor": [[1.27, 0, -0.01], [0, 1.12, 0], [-0.02, 0, 1.02]]}, {"site": "Na", "mean": 1.01, "tensor": [[0.99, -0.03, 0.04], [0.04, 0.98, 0.01], [0.01, 0, 1.06]]}, {"site": "Ga", "mean": 2.51, "tensor": [[2.4, 0, -0.01], [0, 2.76, 0], [-0.02, 0, 2.37]]}, {"site": "O1", "mean": -2.0, "tensor": [[-2.0, -0.73, -0.01], [-0.87, -2.67, -0.11], [-0.02, -0.13, -1.35]]}, {"site": "O2", "mean": -1.82, "tensor": [[-1.78, 0, -0.29], [0, -1.52, 0], [-0.18, 0, -2.16]]}, {"site": "O3", "mean": -1.84, "tensor": [[-1.88, 0, 0.35], [0, -1.65, 0], [0.25, 0, -2.01]]}]}, "ground_state": {"method": "r²SCAN", "program": "dft", "energy_above_hull_meV_per_atom": 0, "magnetic_order": "none"}, "run_times": {"this_property": ["HSE06 single point (28 atoms, 8 k-points): 15 s on 16 vCPUs (AMD EPYC).", "HSE06 DFPT permittivity and Born charges with their ground state (28 atoms, 8 k-points): 8.0 min on 16 vCPUs (AMD EPYC).", "Together these used 2.2 vCPU-hours."]}}